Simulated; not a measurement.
{"formula": "MgInSn3", "space_group": "Ama2", "property": "electric field gradients and quadrupole couplings", "method": {"name": "r²SCAN", "program": "dft", "known_error": "In our tests on 74 crystals, 83 quadrupole couplings of various elements lay typically 10% from the measured ones, and within 25% four times in five, though small ones can be far off."}, "notes": ["The gradients are for atoms at rest. Vzz is the tensor's principal value of largest size. A coupling is the size of eQVzz/h, for the isotope's tabulated quadrupole moment Q (Stone, IAEA, INDC(NDS)-0833, 2021). A site's number counts its element's sites in the structure's order.", "Spin–orbit coupling is left out, which can move the gradients at and beside In and Sn. In our tests it moved some heavy elements' by next to nothing, and Bi's in Bi₂Se₃ by over half.", "The remaining notes are on the crystal's structure and ground state.", "r²SCAN puts grey tin, the reference for Sn, about 0.1 eV per atom too far below white tin, the metal (against the real difference in Mehl et al., arXiv:2010.07168). So a metal's formation energy can be about 0.1 eV too high for each Sn atom, as our fit to measured intermetallics also finds, with a wide scatter. That changes its energy above the hull only where elemental Sn is a competing phase."], "caution": "Some of these results are doubtful; see the notes after them.", "structure": {"cell": {"a": 12.591, "b": 8.047, "c": 5.707}, "sites": [["Mg", "4a", 0, 0, 0], ["In", "4b", 0.25, 0.1248, 0.1717], ["Sn", "4b", 0.25, 0.485, 0.2071], ["Sn", "8c", 0.0639, 0.1505, 0.4914]], "relaxed_in": "r²SCAN", "starting_structure": "a calculated one from the Alexandria database"}, "values": {"sites": {"Mg": {"Vzz_1e21_V_per_m2": -1.48, "asymmetry": 0.92, "isotope": "25Mg", "quadrupole_coupling_size_MHz": 7.14, "highest_NQR_line_MHz": 1.91}, "In": {"Vzz_1e21_V_per_m2": 8.45, "asymmetry": 0.1, "Vzz_axis": "at 64° to its shortest bond (to Sn)", "isotope": "115In", "quadrupole_coupling_size_MHz": 158, "highest_NQR_line_MHz": 26.3}, "Sn1": {"Vzz_1e21_V_per_m2": -8.5, "asymmetry": 0.95}, "Sn2": {"Vzz_1e21_V_per_m2": -8.72, "asymmetry": 0.36}}}, "ground_state": {"method": "r²SCAN", "program": "dft", "energy_above_hull_meV_per_atom": 117, "magnetic_order": "none"}, "notes_on_the_results": {"notes": ["Among the atoms of In, Vzz lies along 2 different directions.", "By Löwdin's projections, In's p orbital along the axis of Vzz holds 0.57 electrons, and the two across it 0.74 each on average. These counts move charge from anions to cations, so they compare only between sites with like neighbours, and to about 0.03 electron. In our tests an imbalance of under 0.2 electron followed the gradient poorly.", "At Mg, Sn1 and Sn2, a coarser mesh of k-points may change the gradient by up to a quarter, or by 0.04 × 10²¹ V/m² where it is small.", "Where the asymmetry is near 1, Vzz's sign and axis say little."]}, "run_times": {"this_property": ["r²SCAN single point with electric field gradients, 2 runs (10 atoms): 13 s (672 k-points) and 30 s (1,620 k-points) on 16 vCPUs (AMD EPYC).", "r²SCAN single point (10 atoms, 288 k-points): 80 s on 4 vCPUs (Intel Xeon).", "Together these used 17 vCPU-minutes."]}}